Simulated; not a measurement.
{"formula": "Na8CeSi6O18", "space_group": "R-3m", "property": "effective masses", "method": {"name": "r²SCAN without spin–orbit coupling or phonons, as the bare bands' conductivity masses, averaged over each edge's carriers at 300 K", "program": "The DFT code and BoltzTraP2 26.3.1"}, "notes": ["A carrier's mass is the harmonic mean over directions.", "The distance to the next band is the least at one k-point, among the states within 0.1 eV of the edge.", "A density-of-states mass gives the effective density of states at 300 K, and can lie under the conductivity mass where a band isn't parabolic.", "Values are capped at 50 mₑ. A heavier mass is only rough, and the interpolation's noise can make it far too light.", "Coordinates of k are in the reciprocal axes of the conventional cell.", "The remaining notes are on the crystal's structure and ground state.", "The gap in r²SCAN is typically 20 to 30% too narrow, by our tests."], "caution": "Some of these results are doubtful; see the notes after them.", "structure": {"cell": {"a": 10.471, "c": 13.319}, "sites": [["Na", "6c", 0, 0, 0.2512], ["Na", "9d", 0.5, 0, 0.5], ["Na", "9e", 0.5, 0, 0], ["Ce", "3a", 0, 0, 0], ["Si", "18h", 0.1497, 0.8503, 0.5666], ["O", "18g", 0.2511, 0, 0.5], ["O", "18h", 0.0943, 0.9057, 0.1075], ["O", "18h", 0.1141, 0.8859, 0.675]], "relaxed_in": "r²SCAN", "starting_structure": "a measured one from the Crystallography Open Database"}, "values": {"electron_mass_mₑ": "over 50", "electron_masses_by_direction_mₑ": {"in the ab plane": "over 50", "along c": "over 50"}, "electron_density_of_states_mass_mₑ": 32, "effective_density_of_conduction_states_at_300_K_per_cm3": 4.5e+21, "conduction_bottom_at": "zone-boundary point k = (0, 0, 1.5)", "distance_to_the_next_conduction_band_eV": 0.26, "hole_mass_mₑ": 7.5, "hole_masses_by_direction_mₑ": {"in the ab plane": 6.4, "along c": 12}, "hole_density_of_states_mass_mₑ": 13, "effective_density_of_valence_states_at_300_K_per_cm3": 1.2e+21, "valence_top_at": "Γ", "distance_to_the_next_valence_band_eV": 0.0}, "ground_state": {"method": "r²SCAN", "program": "dft", "energy_above_hull_meV_per_atom": 12, "magnetic_order": "none"}, "notes_on_the_results": {"notes": ["The conduction band comes within 0.02 eV of its bottom at Γ too.", "Electrons, whose edge lies at the zone-boundary point k = (0, 0, 1.5): 19000 mₑ in the ab plane and over 100000 along c, with a harmonic mean of 29000. Their band comes within 0.02 eV of that edge at Γ, where the gap counts as direct. Their density-of-states mass, with all bands and valleys, is 31.9 mₑ. At the edge's own wavevector, the next band lies 0.27 eV higher. Among the states within 0.1 eV of the edge, that vertical distance falls to about 0.26 eV.", "Two bands meet at the valence top.", "The gap of these bands, 2.25 eV, is well under HSE06's with spin–orbit coupling, 3.87, so their edges may be other states than the real ones, or have other shapes.", "The conduction band may be cerium's 4f, which r²SCAN misplaces."], "on_the_method": {"known_error": "We have no test on bands as narrow as its electrons' and holes', whose masses depend strongly on the functional, and whose real carriers often hop as small polarons."}}, "run_times": {"this_property": ["r²SCAN single point with band energies, 5 runs (33 atoms, 3×3×3 k-mesh): from 12 s (bands at 23 k-points) to 72 s (bands at 320 k-points) on 16 vCPUs (AMD EPYC), summing to 3.7 min.", "r²SCAN single point with band energies (33 atoms, 3×3×3 k-mesh, bands at 1 k-point): 19 s on 4 vCPUs (AMD EPYC).", "BoltzTraP2, band interpolation and Boltzmann transport (33 atoms, 11 bands, 327 irreducible k-points): 5 s on 4 vCPUs (AMD EPYC).", "Together these used 61 vCPU-minutes."]}}